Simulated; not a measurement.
{"formula": "RbHg3F7", "space_group": "C2/m", "property": "relaxed structure and formation energy", "method": {"name": "r²SCAN", "program": "our DFT code", "known_error": "On oxides and halides in our tests, it missed measured formation enthalpies by 0.07 eV per atom and volumes by 1% on average. Its competing phases and elements may have used any of our builds. Put on one zero, their energies agreed within 0.13 meV per atom in nine of ten, but about one magnetic run in fifty ended in another state."}, "notes": ["A learned potential took the relaxation's first steps, and DFT finished it. No distortion of lower symmetry was looked for, except any that an order of spins or orbitals brings, so the crystal may be unstable against one.", "The values with spin–orbit coupling rest on a further run, with no atom moved. All the others leave it out. In our tests on six compounds, our DFT code and VASP differed by 0.01 eV per atom on average in the coupling's effect on the formation energy.", "The hull is built from a list of measured and predicted phases of these elements, in the same method. Most of those were relaxed by a learned potential and then loosely by DFT, which in a few left the potential's cell as it was.", "A label such as Hg1 counts that element's sites, in the structure's order.", "The formation energy is relative to bcc Rb, solid Hg and F₂ molecules.", "Our list of phases has no other structure of this formula, so none was compared.", "The gap of a halide in r²SCAN is typically 25 to 35% too narrow, by our tests.", "With spin–orbit coupling a gap in r²SCAN is usually too narrow, so it needn't be nearer the real one than the gap without."], "structure": {"cell": {"a": 7.569, "b": 8.408, "c": 6.154, "beta": 113.11}, "sites": [["Rb", "2a", 0, 0, 0], ["Hg", "2b", 0, 0.5, 0], ["Hg", "4h", 0, 0.2669, 0.5], ["F", "2c", 0, 0, 0.5], ["F", "4i", 0.3765, 0, 0.2741], ["F", "8j", 0.1654, 0.2882, 0.2459]], "relaxed_in": "r²SCAN", "before_relaxation": {"source": "a calculated one from the Alexandria database", "space_group": "C2/m", "cell": {"a": 7.848, "b": 8.561, "c": 6.283, "beta": 113.55}, "sites": [["Rb", "2a", 0, 0, 0], ["Hg", "2b", 0, 0.5, 0], ["Hg", "4h", 0, 0.268, 0.5], ["F", "2c", 0, 0, 0.5], ["F", "4i", 0.3726, 0, 0.2655], ["F", "8j", 0.1532, 0.2863, 0.2502]]}}, "values": {"formation_energy_eV_per_atom": -1.835, "energy_above_hull_meV_per_atom": 33, "cohesive_energy_eV_per_atom": 2.59, "band_gap_eV": 1.69, "gap_is_direct": false, "least_direct_gap_eV": 1.89, "density_g_per_cm3": 7.56, "volume_Å3_per_atom": 16.37, "magnetic_order": "none", "formation_energy_with_spin_orbit_eV_per_atom": -1.819, "band_gap_with_spin_orbit_eV": 1.54, "least_direct_gap_with_spin_orbit_eV": 1.78, "dimensions_of_bonding": 3, "is_polar": false, "nearest_neighbours_Å": {"Hg–F": 2.23, "Rb–F": 2.68}, "neighbours": {"Rb": "8 F (2 at 2.68, 4 at 2.87 and 2 at 3.08 Å)", "Hg1": "6 F (2 at 2.23 and 4 at 2.35 Å) [HgF₆ octahedron, angles 78 to 102°]", "Hg2": "7 F at 2.24 to 2.44 Å", "F1": "2 Hg at 2.24 Å (180° apart) and 2 Rb at 3.08 Å", "F2": "3 Hg (1 at 2.23 and 2 at 2.37 Å) and 1 Rb at 2.68 Å", "F3": "3 Hg (1 at 2.35, 1 at 2.36 and 1 at 2.44 Å) and 1 Rb at 2.87 Å"}, "shortest_distances_of_other_pairs_Å": {"Hg–Hg": 3.65, "Rb–Hg": 3.78}, "lowest_mixture_of_other_formulas": [{"formula": "HgF2", "space_group": "Fm-3m", "share_of_atoms": 0.545, "formation_energy_eV_per_atom": -1.614, "structure_is_from": "the Materials Project"}, {"formula": "RbHgF3", "space_group": "Pnma", "share_of_atoms": 0.455, "formation_energy_eV_per_atom": -2.174, "structure_is_by_analogy": true}], "energy_above_that_mixture_meV_per_atom": 33}, "notes_on_the_results": {"notes": ["Through its 6 F, Hg1 shares edges with 4 Hg, and corners with 4 Hg (Hg–F–Hg 135°). Through its 7 F, Hg2 shares edges with 5 Hg, and corners with 3 Hg. That count leaves out Rb.", "The RbHgF₃ in the mixture lies 11 meV per atom below a measured form, which is in space group Pm-3m (COD 1527534).", "The relaxed crystal is itself among the listed phases, one from Alexandria.", "No moments survive from a start with parallel spins.", "The band gap is indirect, from the zone-boundary point k = (0.5, 0.5, 0) to Γ. The least direct gap lies at Γ. Here k is in the reciprocal axes of the conventional cell."]}, "run_times": {"relaxation_and_ground_state": ["The learned potential PET-MAD, first guess at the structure, which DFT may not use (11 atoms): 18 s on 4 vCPUs (AMD EPYC).", "Our DFT code, r²SCAN single point, 2 runs (11 atoms): 8 s (36 k-points) and 28 s (48 k-points, spin-polarised) on 4 vCPUs (Intel Xeon).", "Our DFT code, r²SCAN relaxation (11 atoms, 48 k-points, 9 steps): 39 s on 4 vCPUs (Intel Xeon).", "Our DFT code, r²SCAN relaxation (11 atoms, 245 k-points, 2 steps): 15 s on 16 vCPUs (Intel Xeon).", "Our DFT code, r²SCAN single point with band energies (11 atoms, 48 k-points, bands at 113 k-points): 14 s on 16 vCPUs (Intel Xeon).", "Our DFT code, r²SCAN single point with band energies, 2 runs (11 atoms, 48 k-points): 12 s (bands at 47 k-points) and 12 s (bands at 30 k-points) on 4 vCPUs (Intel Xeon).", "Our DFT code, r²SCAN+SOC single point with band energies, 2 runs (11 atoms, 36 k-points): 8 s (with a search for the band edges over many further k-points) and 12 s (bands at 11 k-points) on 16 vCPUs (Intel Xeon).", "Together these used 21 vCPU-minutes."]}}